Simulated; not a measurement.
{"formula": "Tl3Mg2SnF9", "space_group": "P-3m1", "property": "relaxed structure and formation energy", "method": {"name": "r²SCAN", "program": "our DFT code", "known_error": "On oxides and halides in our tests, it missed measured formation enthalpies by 0.07 eV per atom and volumes by 1% on average. Its competing phases and elements may have used any of our builds. Put on one zero, their energies agreed within 0.13 meV per atom in nine of ten, but about one magnetic run in fifty ended in another state."}, "notes": ["A learned potential took the relaxation's first steps, and DFT finished it. No distortion of lower symmetry was looked for, except any that an order of spins or orbitals brings, so the crystal may be unstable against one.", "The values with spin–orbit coupling rest on a further run, with no atom moved. All the others leave it out. In our tests on six compounds, our DFT code and VASP differed by 0.01 eV per atom on average in the coupling's effect on the formation energy.", "The hull is built from a list of measured and predicted phases of these elements, in the same method. Most of those were relaxed by a learned potential and then loosely by DFT, which in a few left the potential's cell as it was.", "Without spin–orbit coupling, which lowers free atoms of Tl, Pb, Bi and Po, the cohesive energy is too high.", "A label such as Tl1 counts that element's sites, in the structure's order.", "The formation energy is relative to hcp Tl, hcp Mg, grey Sn and F₂ molecules.", "Our list of phases has no other structure of this formula, so none was compared.", "Without spin–orbit coupling, the gap in r²SCAN of a halide of Tl or Pb is typically about 10% too narrow.", "With spin–orbit coupling a gap in r²SCAN is usually too narrow, so it needn't be nearer the real one than the gap without."], "structure": {"cell": {"a": 5.947, "c": 7.561}, "sites": [["Tl", "1a", 0, 0, 0], ["Tl", "2d", "1/3", "2/3", 0.3178], ["Mg", "2d", "1/3", "2/3", 0.8521], ["Sn", "1b", 0, 0, 0.5], ["F", "3e", 0.5, 0, 0], ["F", "6i", 0.1777, 0.8223, 0.6979]], "relaxed_in": "r²SCAN", "before_relaxation": {"source": "a calculated one from the Alexandria database", "space_group": "P-3m1", "cell": {"a": 6.058, "c": 7.641}, "sites": [["Tl", "1a", 0, 0, 0], ["Tl", "2d", "1/3", "2/3", 0.3184], ["Mg", "2d", "1/3", "2/3", 0.8506], ["Sn", "1b", 0, 0, 0.5], ["F", "3e", 0.5, 0, 0], ["F", "6i", 0.1781, 0.8219, 0.6952]]}}, "values": {"formation_energy_eV_per_atom": -2.743, "energy_above_hull_meV_per_atom": 49, "cohesive_energy_eV_per_atom": 4.13, "band_gap_eV": 3.48, "gap_is_direct": false, "least_direct_gap_eV": 3.54, "density_g_per_cm3": 6.82, "volume_Å3_per_atom": 15.44, "magnetic_order": "none", "formation_energy_with_spin_orbit_eV_per_atom": -2.701, "band_gap_with_spin_orbit_eV": 3.22, "least_direct_gap_with_spin_orbit_eV": 3.27, "dimensions_of_bonding": 3, "is_polar": false, "nearest_neighbours_Å": {"Mg–F": 1.98, "Sn–F": 2.36, "Tl–F": 2.93}, "neighbours": {"Tl1": "12 F (6 at 2.93 and 6 at 2.97 Å) [TlF₁₂ cuboctahedron]", "Tl2": "12 F (3 at 2.95, 6 at 2.98 and 3 at 3.29 Å)", "Mg": "6 F (3 at 1.98 and 3 at 2.05 Å) [MgF₆ octahedron]", "Sn": "6 F at 2.36 Å [SnF₆ octahedron, angles 84 to 96°]", "F1": "2 Mg at 2.05 Å (180° apart) and 4 Tl (2 at 2.95 and 2 at 2.97 Å)", "F2": "1 Mg at 1.98 Å, 1 Sn at 2.36 Å and 4 Tl (1 at 2.93, 2 at 2.98 and 1 at 3.29 Å)"}, "shortest_distances_of_other_pairs_Å": {"Tl–Mg": 3.52, "Tl–Sn": 3.7}, "lowest_mixture_of_other_formulas": [{"formula": "TlMgF3", "space_group": "Pm-3m", "share_of_atoms": 0.667, "formation_energy_eV_per_atom": -3.069, "structure_is_from": "the Materials Project"}, {"formula": "TlSnF3", "space_group": "Cc", "share_of_atoms": 0.333, "formation_energy_eV_per_atom": -2.239, "structure_is_from": "the Materials Project"}], "energy_above_that_mixture_meV_per_atom": 49}, "notes_on_the_results": {"notes": ["Through its 12 F, Tl1 shares faces with 6 Tl, 6 Mg and 2 Sn, and corners with 12 Tl. Through its 12 F, Tl2 shares faces with 6 Tl, 5 Mg and 3 Sn, and corners with 12 Tl. Through its 6 F, Mg shares faces with 8 Tl, and corners with 3 Mg (Mg–F–Mg 180°) and 3 Sn. Through its 6 F, Sn shares faces with 8 Tl, and corners with 6 Mg.", "No moments survive from a start with parallel spins.", "The band gap is indirect, from K to a point near k = (0.31, 0.28, 0.5). The least direct gap lies at a point near k = (0.31, 0.28, 0.5). Here k is in the reciprocal axes of the conventional cell."]}, "run_times": {"relaxation_and_ground_state": ["The learned potential PET-MAD, first guess at the structure, which DFT may not use (15 atoms): 14 s on 4 vCPUs (Intel Xeon).", "Our DFT code, r²SCAN single point, 2 runs (15 atoms): 7 s (36 k-points) and 14 s (48 k-points, spin-polarised) on 4 vCPUs (Intel Xeon).", "Our DFT code, r²SCAN relaxation (15 atoms, 48 k-points, 6 steps): 24 s on 4 vCPUs (Intel Xeon).", "Our DFT code, r²SCAN relaxation (15 atoms, 240 k-points, 2 steps): 8 s on 16 vCPUs (Intel Xeon).", "Our DFT code, r²SCAN single point with band energies, 3 runs (15 atoms, 48 k-points): from 9 s (bands at 8 k-points) to 12 s (bands at 40 k-points) on 4 vCPUs (Intel Xeon), summing to 32 s.", "Our DFT code, r²SCAN+SOC single point with band energies, 2 runs (15 atoms, 36 k-points): 6 s (with a search for the band edges over many further k-points) and 7 s (bands at 11 k-points) on 16 vCPUs (Intel Xeon).", "Together these used 12 vCPU-minutes."]}}